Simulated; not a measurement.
{"material": "amorphous SiO₂/largely crystalline HfO₂ with an oxide layer of 50% Pa and 50% Ta, at 3.6×10¹⁴ cations/cm²", "family": "thinner and thicker dipole layers between amorphous silica and largely crystalline hafnia", "design": {"dopant": "Ta", "codopant": "Pa", "share": 50, "cations": 4}, "added_cations_1e14_per_cm2": {"Pa": 1.81, "Ta": 1.81}, "method": "Learned potentials made this structure. NEP89 quenched the two films, and PET-MAD relaxed them, and then, with every mass set to 25 u, melted the middle of the stack at 5000 K, held it at 3200 K for 4.5 ps, cooled it to 1400 K in 9 ps and then to 100 K, and relaxed it. r²SCAN at 500 eV (PAW, Γ point, dipole correction) then relaxed it for up to 12 steps, towards 0.12 eV/Å. Atoms tagged 0 stayed where the potentials put them, and those tagged 2 moved as one body. The undoped stacks' and crystalline oxides' values were calculated beforehand in the DFT code, with the same PAW files. A threshold shift is the vacuum step of a blank, which is the same stack with a layer of HfO₂, less this stack's. The blank's layer has as many cations as this one. What HSE06 adds to the blank is taken from a blank with eight. No cell was tested for whether bonds still join the silica to the hafnia.", "check_against_measurements": "At this dose the method failed its check. With La, Al and Y, mean shifts from the blank were 0.165 V off, where predicting no shift gives 0.166, though the three came out in the measured order. From the stack with no layer, which wasn't the check's zero, they were 0.05 V off. The measured values were interpolated or scaled from other doses, and the other elements and quantities are unchecked at this one. No measured shift was compared for Pa. Measured with Ta alone, in other stacks: about +0.1 V from a cap of unknown dose (Sato et al., VLSI Symposium 2008).", "limits": "There is no silicon channel, gate metal or fixed charge, and the layer was put at the interface by hand. The potentials have no explicit long-range electrostatics. PET-MAD's energies favour large dipoles more than r²SCAN's do, so it probably exaggerates differences between layers. The slab's free faces can set its gap. The melt's height is fixed by an assumed volume for each oxide, which the added thickness mostly repeats.", "note": "This is one small glass. Its step scatters from glass to glass by 0.6 to 1.2 V, depending on the layer, so only the mean of many is a prediction. A state's shares are as the DFT code divides it among the atoms, and another division would give other shares.", "zero_of_the_shifts": "The blank only adds HfO₂ to HfO₂, which should shift nothing, yet its vacuum step lies 0.21 ± 0.05 V from that of the stack with no layer, for an unknown cause. So the zero of these shifts is unsure by about that much, and those from the blank were mostly more negative than the measured ones.", "threshold_shift_of_all_cells_V": {"mean": -0.216, "standard_error": 0.064, "cells": 125, "mean_from_the_stack_with_no_layer": -0.003}, "r2SCAN": {"vacuum_step_hafnia_less_silica_eV": -1.112, "slab_gap_eV": 2.988, "highest_filled_state_shares": {"Si": 0.0, "O": 0.95, "Hf": 0.05, "Ta": 0.0, "Pa": 0.0}, "lowest_empty_state_shares": {"Si": 0.0, "O": 0.1, "Hf": 0.0, "Ta": 0.0, "Pa": 0.9}, "threshold_shift_V": -0.6, "largest_force_left_eV_per_angstrom": 0.117, "dopants": {"Pa": {"effective_coordination_number": 5.17, "oxygen_bond_angstrom": 2.181, "share_of_its_oxygens_on_Si": 0.4, "share_of_its_oxygens_on_Hf": 0.5}, "Ta": {"effective_coordination_number": 4.39, "oxygen_bond_angstrom": 1.898, "share_of_its_oxygens_on_Si": 0.1, "share_of_its_oxygens_on_Hf": 0.8}}, "Si_O_Si_bridges": 44, "oxygens_on_one_Si": 8, "O_O_bonds": 0}, "structure_from_the_learned_potentials": {"cell_angstrom": [10.5, 10.5, 29.0], "elements": "Si O Si O O O O Si Si Si O Si Si O O O O O Si O O O Si Si O O Si O O Si Si O Si O O O O O Si O O Si O O O O O Si Si O O O O Si Si O O O O O O Si Si O O O O Si O Si O O O Hf Hf O Hf Hf O Hf Hf O O O O O O O O O Hf Hf Hf O O O O O O O Hf Hf Hf Hf O O O O Hf O O O Hf O O Hf O O O O O Hf O O O O O Hf O O O O Hf O Hf Hf Hf Hf O O O O O Hf O O O O Ta Ta Pa O O O O Pa O O", "tags": "11111001000011011001110101010110000100111000010100101100000111001011101122211121121121111122211112121112121211111212221211212212111211111211122111111111111111", "positions_angstrom": [[6.428, 6.436, 10.036], [7.375, 9.808, 11.914], [1.224, 4.141, 10.791], [4.234, 9.981, 14.54], [7.061, 0.746, 9.716], [4.228, 0.771, 6.316], [3.615, 0.023, 8.671], [10.402, 6.845, 10.425], [8.544, 1.323, 6.432], [1.654, 8.799, 6.937], [7.317, 7.693, 6.414], [6.32, 3.353, 6.468], [7.13, 4.124, 11.714], [8.614, 3.902, 12.313], [10.498, 6.438, 8.858], [7.108, 5.734, 11.349], [10.29, 3.014, 14.186], [3.289, 8.769, 6.767], [4.272, 9.977, 7.286], [6.26, 8.006, 10.318], [9.579, 9.268, 12.933], [0.001, 6.034, 19.391], [1.027, 1.058, 6.148], [6.252, 2.16, 9.496], [3.034, 5.487, 8.333], [4.763, 1.98, 10.131], [7.544, 6.204, 7.056], [0.9, 8.025, 10.913], [8.376, 9.32, 8.297], [3.88, 0.854, 10.892], [9.757, 2.832, 12.702], [3.107, 3.1, 7.442], [0.102, 6.146, 7.278], [7.594, 2.522, 5.884], [7.888, 10.376, 6.016], [9.062, 1.377, 12.523], [9.104, 5.886, 6.749], [1.35, 9.315, 8.478], [3.119, 0.051, 13.489], [9.517, 10.444, 10.44], [0.322, 5.442, 11.132], [2.081, 4.222, 7.978], [1.308, 1.248, 7.753], [0.946, 4.78, 6.97], [2.177, 1.953, 5.37], [2.643, 9.263, 12.554], [8.712, 1.345, 8.077], [5.954, 9.071, 11.495], [7.343, 9.203, 7.017], [6.665, 4.953, 6.476], [3.742, 1.174, 12.469], [1.139, 9.95, 5.889], [4.772, 9.981, 10.953], [3.483, 5.751, 9.958], [8.544, 0.18, 9.201], [5.803, 9.532, 7.408], [6.145, 2.661, 7.947], [0.892, 7.412, 6.628], [7.179, 6.339, 8.635], [3.082, 3.914, 13.987], [1.197, 3.669, 9.239], [8.934, 10.384, 11.983], [2.012, 0.276, 8.865], [4.918, 3.121, 5.632], [2.795, 4.606, 10.911], [10.025, 1.533, 5.788], [2.266, 0.8, 10.386], [2.199, 7.863, 11.859], [7.028, 3.31, 10.322], [3.613, 2.255, 6.142], [5.067, 5.597, 9.869], [5.747, 8.184, 12.848], [2.062, 9.581, 21.782], [9.068, 7.909, 22.912], [0.328, 5.473, 21.304], [9.186, 6.622, 17.245], [9.055, 2.544, 20.73], [0.365, 5.32, 17.492], [9.077, 4.483, 21.809], [3.406, 3.543, 17.968], [5.695, 7.69, 19.12], [7.318, 6.664, 23.04], [5.746, 2.454, 15.016], [7.12, 0.976, 20.441], [5.566, 1.517, 22.486], [1.835, 6.9, 13.128], [7.363, 8.777, 19.614], [8.71, 6.098, 14.403], [2.413, 9.558, 17.775], [5.62, 9.86, 18.016], [3.809, 0.182, 22.319], [7.31, 0.181, 22.33], [5.565, 7.918, 22.905], [5.146, 2.172, 18.335], [3.836, 3.586, 20.18], [3.996, 0.993, 20.496], [4.685, 4.152, 16.568], [3.82, 9.104, 23.622], [0.296, 0.598, 16.742], [9.068, 1.513, 22.502], [0.366, 1.962, 18.076], [1.67, 2.77, 14.723], [3.879, 0.103, 18.647], [3.828, 5.476, 21.302], [7.314, 3.526, 20.263], [2.067, 1.517, 22.484], [7.288, 6.23, 19.382], [2.057, 7.01, 21.105], [7.568, 6.135, 16.133], [2.155, 2.739, 16.602], [3.922, 8.824, 19.631], [7.314, 1.192, 16.887], [2.013, 2.58, 20.796], [5.578, 4.49, 21.799], [0.293, 3.514, 20.221], [0.307, 0.179, 22.329], [5.558, 7.01, 21.1], [3.818, 6.662, 23.043], [8.958, 9.276, 17.736], [0.314, 9.099, 23.63], [1.592, 7.156, 17.186], [7.614, 0.054, 18.526], [7.307, 9.102, 23.63], [2.342, 1.855, 18.847], [2.077, 4.487, 21.8], [0.318, 6.658, 23.049], [6.09, 7.252, 17.102], [7.333, 5.474, 21.302], [3.96, 6.304, 19.332], [1.012, 5.258, 15.474], [10.091, 3.557, 17.318], [5.567, 9.582, 21.77], [4.951, 4.216, 14.402], [2.024, 4.784, 18.443], [0.428, 9.192, 17.101], [9.004, 7.579, 19.11], [5.595, 2.577, 20.724], [2.064, 7.913, 22.91], [0.609, 2.989, 11.747], [0.45, 8.345, 15.231], [0.433, 1.109, 20.545], [9.071, 7.006, 21.104], [9.062, 9.577, 21.784], [2.317, 7.678, 19.076], [5.933, 6.028, 14.714], [3.241, 7.162, 10.776], [8.993, 7.326, 11.028], [7.444, 8.286, 14.984], [1.649, 6.936, 15.039], [6.298, 2.72, 16.746], [8.286, 7.532, 13.071], [5.93, 3.866, 12.713], [0.414, 8.533, 19.117], [7.395, 4.234, 16.649], [1.964, 0.868, 14.242], [5.32, 8.219, 15.114], [3.497, 7.248, 15.311], [9.044, 1.553, 18.915]]}, "structure_after_r2SCAN": {"cell_angstrom": [10.5, 10.5, 29.0], "elements": "Si O Si O O O O Si Si Si O Si Si O O O O O Si O O O Si Si O O Si O O Si Si O Si O O O O O Si O O Si O O O O O Si Si O O O O Si Si O O O O O O Si Si O O O O Si O Si O O O Hf Hf O Hf Hf O Hf Hf O O O O O O O O O Hf Hf Hf O O O O O O O Hf Hf Hf Hf O O O O Hf O O O Hf O O Hf O O O O O Hf O O O O O Hf O O O O Hf O Hf Hf Hf Hf O O O O O Hf O O O O Ta Ta Pa O O O O Pa O O", "tags": "11111001000011011001110101010110000100111000010100101100000111001011101122211121121121111122211112121112121211111212221211212212111211111211122111111111111111", "positions_angstrom": [[6.447, 6.363, 10.052], [7.381, 9.79, 11.868], [1.273, 4.089, 10.788], [4.099, 9.828, 14.586], [7.064, 0.736, 9.709], [4.228, 0.771, 6.316], [3.615, 0.023, 8.671], [10.413, 6.773, 10.436], [8.544, 1.323, 6.432], [1.654, 8.799, 6.937], [7.317, 7.693, 6.414], [6.32, 3.353, 6.468], [7.207, 4.027, 11.7], [8.717, 3.818, 12.207], [10.498, 6.438, 8.858], [7.097, 5.651, 11.384], [10.294, 2.913, 14.176], [3.289, 8.769, 6.767], [4.272, 9.977, 7.286], [6.282, 7.913, 10.429], [9.52, 9.149, 12.908], [-0.111, 5.482, 19.246], [1.027, 1.058, 6.148], [6.255, 2.147, 9.486], [3.034, 5.487, 8.333], [4.777, 1.954, 10.134], [7.544, 6.204, 7.056], [0.913, 7.932, 10.963], [8.376, 9.32, 8.297], [3.903, 0.806, 10.876], [9.817, 2.745, 12.68], [3.107, 3.1, 7.442], [0.102, 6.146, 7.278], [7.594, 2.522, 5.884], [7.888, 10.376, 6.016], [9.103, 1.298, 12.512], [9.104, 5.886, 6.749], [1.35, 9.315, 8.478], [3.095, -0.024, 13.46], [9.531, 10.408, 10.421], [0.352, 5.372, 11.12], [2.081, 4.222, 7.978], [1.308, 1.248, 7.753], [0.946, 4.78, 6.97], [2.177, 1.953, 5.37], [2.641, 9.213, 12.49], [8.712, 1.345, 8.077], [5.94, 9.053, 11.523], [7.343, 9.203, 7.017], [6.665, 4.953, 6.476], [3.843, 1.057, 12.474], [1.139, 9.95, 5.889], [4.78, 9.915, 10.877], [3.514, 5.718, 9.936], [8.544, 0.18, 9.201], [5.803, 9.532, 7.408], [6.145, 2.661, 7.947], [0.892, 7.412, 6.628], [7.179, 6.339, 8.635], [3.219, 3.892, 13.936], [1.217, 3.636, 9.234], [8.952, 10.316, 11.965], [2.012, 0.276, 8.865], [4.918, 3.121, 5.632], [2.834, 4.578, 10.894], [10.025, 1.533, 5.788], [2.281, 0.793, 10.389], [2.263, 7.788, 11.831], [7.06, 3.301, 10.269], [3.613, 2.255, 6.142], [5.094, 5.529, 9.849], [5.771, 8.256, 12.94], [2.078, 9.04, 21.632], [9.084, 7.368, 22.762], [0.345, 4.932, 21.154], [9.224, 6.26, 17.09], [9.084, 2.014, 20.587], [0.38, 4.928, 17.354], [9.094, 3.942, 21.659], [3.442, 3.191, 17.888], [5.726, 7.042, 18.974], [7.335, 6.123, 22.89], [5.634, 2.106, 14.955], [7.144, 0.448, 20.268], [5.582, 0.976, 22.336], [2.093, 6.75, 13.083], [7.255, 8.33, 19.329], [8.76, 5.997, 14.156], [2.379, 9.158, 17.745], [5.535, 9.542, 17.382], [3.825, -0.359, 22.169], [7.326, -0.36, 22.18], [5.582, 7.377, 22.755], [5.194, 1.765, 18.204], [3.854, 3.075, 20.058], [4.01, 0.467, 20.334], [4.765, 3.877, 16.564], [3.837, 8.563, 23.472], [0.355, 0.172, 16.643], [9.085, 0.972, 22.352], [0.408, 1.609, 17.889], [1.716, 2.776, 14.617], [3.913, -0.309, 18.425], [3.845, 4.935, 21.152], [7.334, 3.0, 20.116], [2.084, 0.976, 22.334], [7.318, 5.701, 19.241], [2.073, 6.47, 20.955], [7.612, 5.856, 15.87], [2.216, 2.458, 16.468], [4.083, 8.362, 19.353], [7.404, 0.89, 16.721], [2.032, 2.034, 20.647], [5.595, 3.949, 21.649], [0.316, 2.972, 20.048], [0.324, -0.362, 22.179], [5.575, 6.469, 20.95], [3.834, 6.121, 22.893], [9.001, 8.885, 17.646], [0.33, 8.558, 23.48], [1.651, 6.738, 17.125], [7.634, -0.34, 18.31], [7.324, 8.561, 23.481], [2.388, 1.404, 18.668], [2.094, 3.946, 21.651], [0.335, 6.118, 22.899], [6.155, 6.853, 16.979], [7.35, 4.933, 21.152], [3.962, 5.769, 19.175], [1.138, 4.948, 15.339], [10.109, 3.175, 17.096], [5.584, 9.041, 21.62], [5.075, 4.045, 14.399], [1.976, 4.333, 18.384], [0.451, 8.779, 17.021], [9.011, 7.128, 18.986], [5.616, 2.05, 20.575], [2.081, 7.372, 22.761], [0.705, 2.93, 11.773], [0.632, 8.022, 15.14], [0.454, 0.578, 20.416], [9.087, 6.465, 20.954], [9.078, 9.036, 21.635], [2.374, 7.264, 18.98], [5.976, 5.89, 14.557], [3.29, 7.151, 10.702], [8.992, 7.229, 11.012], [7.457, 8.091, 14.995], [1.848, 6.643, 14.977], [6.333, 2.387, 16.603], [8.144, 7.491, 12.985], [6.081, 3.643, 12.741], [0.424, 8.014, 19.038], [7.384, 3.923, 16.232], [1.924, 0.859, 14.092], [5.366, 8.249, 15.302], [3.635, 7.102, 15.424], [9.096, 1.089, 18.744]]}, "run_times": ["melt and quench of 2 cells with the learned potential PET-MAD, 64 runs (158 atoms): 1,996 to 6,061 s each on 4 vCPUs (AMD EPYC, Intel Xeon).", "r²SCAN relaxation, 128 runs (158 atoms): 222 to 3,724 s each on 16 vCPUs (AMD EPYC, Intel Xeon).", "HSE06 single point, 4 runs (158 atoms): 370 to 707 s each on 16 vCPUs (AMD EPYC, Intel Xeon)."]}